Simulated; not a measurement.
{"formula": "TlBaVF6", "space_group": "P3m1", "property": "relaxed structure and formation energy", "method": {"name": "r²SCAN+U (U = 1 eV on V)", "program": "our DFT code", "known_error": "On oxides and halides with a U in our tests, it missed measured formation enthalpies by 0.03 eV per atom and volumes by 1% on average. Its competing phases and elements may have used any of our builds. Put on one zero, their energies agreed within 0.13 meV per atom in nine of ten, but about one magnetic run in fifty ended in another state."}, "notes": ["A learned potential took the relaxation's first steps, and DFT finished it. No distortion of lower symmetry was looked for, except any that an order of spins or orbitals brings, so the crystal may be unstable against one.", "The values with spin–orbit coupling rest on a further run, with no atom moved and the spins started along c. All the others leave it out. In our tests on six compounds, our DFT code and VASP differed by 0.01 eV per atom on average in the coupling's effect on the formation energy.", "The hull is built from a list of measured and predicted phases of these elements, in the same method. Most of those were relaxed by a learned potential and then loosely by DFT, which in a few left the potential's cell as it was.", "The energies of the metals with a U, and of O₂, F₂ and Cl₂, each have a shift that is fitted to measured formation enthalpies.", "In our tests on fluorides of Cr and Co, the method favoured the metal's higher valence by about 0.2 eV per metal atom, which bears on the energy above the hull.", "A label such as F1 counts that element's sites, in the structure's order.", "The formation energy is relative to hcp Tl, bcc Ba, V's fitted energy and F₂'s fitted energy.", "Our list of phases has no other structure of this formula, so none was compared.", "In our tests on five chlorides and bromides, the gap in r²SCAN with a U was up to 1.5 eV too narrow. We have tested no fluoride, whose gap may be several eV too narrow.", "r²SCAN+U can choose the wrong magnetic order, or give one to a crystal that really has none."], "caution": "Some of these results are doubtful; see the notes after them.", "structure": {"cell": {"a": 5.815, "c": 4.604}, "sites": [["Tl", "1a", 0, 0, 0], ["Ba", "1b", "1/3", "2/3", 0.4405], ["V", "1c", "2/3", "1/3", 0.7432], ["F", "3d", 0.4988, 0.5012, 0.9566], ["F", "3d", 0.8249, 0.1751, 0.5027]], "relaxed_in": "r²SCAN+U (U = 1 eV on V)", "before_relaxation": {"source": "a calculated one from the Alexandria database", "space_group": "P3m1", "cell": {"a": 5.923, "c": 4.7}, "sites": [["Tl", "1a", 0, 0, 0], ["Ba", "1b", "1/3", "2/3", 0.4402], ["V", "1c", "2/3", "1/3", 0.7462], ["F", "3d", 0.4988, 0.5012, 0.9593], ["F", "3d", 0.8249, 0.1751, 0.5062]]}}, "values": {"formation_energy_eV_per_atom": -3.301, "energy_above_hull_meV_per_atom": 0, "band_gap_eV": 1.87, "gap_is_direct": false, "least_direct_gap_eV": 1.91, "density_g_per_cm3": 6.24, "volume_Å3_per_atom": 14.98, "magnetic_order": "ferromagnetic", "kind_of_order_is_decided_in_this_method": false, "net_moment_μB_per_formula_unit": 2.0, "formation_energy_with_spin_orbit_eV_per_atom": -3.279, "band_gap_with_spin_orbit_eV": 1.86, "dimensions_of_bonding": 3, "is_polar": true, "nearest_neighbours_Å": {"V–F": 1.94, "Ba–F": 2.78, "Tl–F": 2.89}, "neighbours": {"Tl": "12 F (3 at 2.89 and 9 at 2.91 Å) [TlF₁₂ anticuboctahedron]", "Ba": "12 F (3 at 2.78, 3 at 2.90 and 6 at 2.92 Å) [BaF₁₂ anticuboctahedron]", "V": "6 F (3 at 1.94 and 3 at 1.96 Å) [VF₆ octahedron, angles 86 to 97°]", "F1": "1 V at 1.96 Å, 2 Ba at 2.78 and 2.90 Å and 2 Tl at 2.91 Å", "F2": "1 V at 1.94 Å, 2 Tl at 2.89 and 2.91 Å and 2 Ba at 2.92 Å"}, "shortest_distances_of_other_pairs_Å": {"Tl–V": 3.56, "Ba–V": 3.64, "Tl–Ba": 3.92}, "lowest_mixture_of_other_formulas": [{"formula": "Tl2VF5", "space_group": "C2/c", "share_of_atoms": 0.444, "formation_energy_eV_per_atom": -2.614, "structure_is_from": "Alexandria"}, {"formula": "BaVF5", "space_group": "P2_12_12_1", "share_of_atoms": 0.389, "formation_energy_eV_per_atom": -3.684, "structure_is_by_analogy": true}, {"formula": "BaF2", "space_group": "Fm-3m", "share_of_atoms": 0.167, "formation_energy_eV_per_atom": -4.197, "structure_is_from": "the Materials Project"}], "energy_above_that_mixture_meV_per_atom": -7}, "notes_on_the_results": {"notes": ["Another state ties with parallel spins, which are shown by convention.", "The lowest orders that were compared lie within 1 meV per magnetic atom of each other, so in this method the crystal would order only below about 10 K, if at all, unless other pairs of spins couple more strongly.", "Through its 12 F, Tl shares faces with 2 Tl, 6 Ba and 3 V, and corners with 6 Tl and 3 V. Through its 12 F, Ba shares faces with 6 Tl, 2 Ba and 3 V, and corners with 6 Ba and 3 V. Through its 6 F, V shares faces with 3 Tl and 3 Ba, and corners with 3 Tl and 3 Ba.", "The relaxed crystal is itself among the listed phases, one from Alexandria.", "The magnetic order is undecided, since the lowest states are too close to rank with confidence.", "Occupations of the d shells' natural orbitals, out of 1 for each spin, with U = 1 eV on V: V, majority 0.99 × 2, 0.20 × 2, 0.11 and minority 0.18 × 2, 0.09, 0.08 × 2.", "The electrons with a U may settle in several states, and this is the lowest that a search found in this cell.", "The band gap is indirect, from M to Γ. Both edges of the gap belong to the majority spin. The least direct gap within one spin lies at M."]}, "run_times": {"relaxation_and_ground_state": ["The learned potential PET-OMat, first guess at the structure, which DFT may not use (9 atoms): 10 s on 4 vCPUs (AMD EPYC).", "Our DFT code, r²SCAN+U single point, 11 runs: from 8 s (9 atoms, 60 k-points, light settings) to 30 s (9 atoms, 384 k-points, spin-polarised) on 4 vCPUs (Intel Xeon), summing to 3.2 min.", "Our DFT code, r²SCAN+U single point (18 atoms, 192 k-points, spin-polarised): 40 s on 16 vCPUs (Intel Xeon).", "Our DFT code, r²SCAN+U search for the lowest filling of the orbitals, 2 runs (9 atoms, 36 k-points, spin-polarised, light settings): 12 to 32 s each on 4 vCPUs (Intel Xeon).", "Our DFT code, r²SCAN+U relaxation (9 atoms, 80 k-points, spin-polarised, 6 steps): 29 s on 4 vCPUs (Intel Xeon).", "Our DFT code, r²SCAN+U single point with band energies (9 atoms, 384 k-points, bands at 69 k-points, spin-polarised): 22 s on 16 vCPUs (Intel Xeon).", "Our DFT code, r²SCAN+U single point with band energies, 2 runs (9 atoms, spin-polarised): 20 s (60 k-points, bands at 13 k-points) and 27 s (384 k-points, bands at 9 k-points) on 4 vCPUs (Intel Xeon).", "Our DFT code, r²SCAN+U+SOC single point with band energies (9 atoms, 60 k-points, bands at 13 k-points): 24 s on 4 vCPUs (Intel Xeon).", "Together these used 40 vCPU-minutes."]}}